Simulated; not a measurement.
{"formula": "La3CoIn", "space_group": "P6_3/mmc", "property": "plasma frequency and Fermi velocity", "method": {"name": "r²SCAN", "program": "The DFT code and BoltzTraP2 26.3.1", "known_error": "In our tests on 28 metals, its plasma frequencies missed the measured ones by 13% in the median and were mostly too high, most of all in the magnets Fe and FeSn, at 1.7 and 2.6 times the measured."}, "notes": ["BoltzTraP2 interpolated the bands from 2736 irreducible k-points. The sums over the Fermi surface are at 300 K, without spin–orbit coupling. The plasma frequency is Drude's, unscreened. All electrons are taken to have one mean free path λ, which isn't calculated. Correlations that make electrons heavier are left out.", "The remaining notes are on the crystal's structure and ground state.", "r²SCAN puts the magnetic metals Cr, Fe and Co too low in energy beside many of their compounds, so one that has been made can seem unstable, most of all where that element is among its competing phases."], "caution": "The crystal's structure or ground state is in some doubt; see the notes after the results.", "values": {"plasma_frequency_eV": 2.8, "rms_fermi_velocity_1e5_m_per_s": 3.46, "resistivity_times_mean_free_path_1e-16_ohm_m2": 22.9, "lowest_plasma_frequency_eV": 2.33, "highest_plasma_frequency_eV": 3.57, "resistivity_times_mean_free_path_along_best_axis_1e-16_ohm_m2": 14.8, "resistivity_times_mean_free_path_along_worst_axis_1e-16_ohm_m2": 31.5}, "structure": {"cell": {"a": 7.614, "c": 5.677}, "sites": [["La", "6h", 0.8217, 0.6434, 0.25], ["Co", "2a", 0, 0, 0], ["In", "2c", "1/3", "2/3", 0.25]], "relaxed_in": "r²SCAN", "starting_structure": "a guess, made by putting other elements into another crystal's structure, and relaxing or resizing it with learned potentials"}, "ground_state": {"method": "r²SCAN", "program": "dft", "energy_above_hull_meV_per_atom": 1, "magnetic_order": "none"}, "notes_on_the_results": {"notes": ["The plasma frequency is 2.33 eV in the ab plane and 3.57 along c, with a root mean square of 2.80. On their own k-mesh, these sums have 0.72 states per eV and atom at the Fermi level.", "The resistivity times λ is 31.5 × 10⁻¹⁶ Ω m² in the ab plane and 14.8 along c, with a harmonic mean of 22.9.", "The remaining notes are on the crystal's structure and ground state.", "Learned potentials relaxed some other structures of this formula and put them higher, and DFT didn't calculate them, so one may still be lower."]}, "run_times": {"this_property": ["r²SCAN single point with band energies (10 atoms, 175 k-points, bands at 35 k-points): 25 s on 4 vCPUs (AMD EPYC).", "r²SCAN single point with band energies, 11 runs (10 atoms, 175 k-points): from 11 s (bands at 84 k-points) to 48 s (bands at 1,368 k-points) on 16 vCPUs (AMD EPYC), summing to 5.0 min.", "BoltzTraP2, band interpolation and Boltzmann transport, 6 runs (10 atoms, 7 bands): from 2 s (35 irreducible k-points) to 76 s (2,736 irreducible k-points) on 4 vCPUs (AMD EPYC), summing to 97 s.", "Together these used 88 vCPU-minutes."]}}